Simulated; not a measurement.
{"formula": "C9H11IO3", "space_group": "P-1", "property": "Bader charges", "method": {"name": "r²SCAN+rVV10, with Bader's analysis of the density", "program": "our DFT code", "known_error": "In our tests on over 100 crystals, our DFT code's and VASP's mean charges of an element differed by 0.01 e in the median, and by about 0.3 e at most, in perchlorates, where our DFT code's match a calculation with all the electrons."}, "notes": ["Sites are numbered by element in the order of the structure's list, and are given only where an element's atoms differ by 0.05 e or more.", "A Bader charge is not an oxidation state: in a salt it's usually smaller, and in an alloy it also counts how the atoms share the space.", "Our own script averages the atoms' charges, and gives any maximum of the density on a bond between two like atoms of a non-metal or metalloid to those atoms.", "The values leave out spin–orbit coupling.", "The remaining notes are on the crystal's structure and ground state.", "In a crystal of molecules, the gap in r²SCAN+rVV10 was typically 35 to 45% narrower than by G₀W₀ in our tests."], "values": {"mean_charges_e": {"C": 0.26, "H": 0.11, "O": -1.19, "I": 0.04}, "charges_of_unlike_sites_e": {"C1": 0.02, "C2": -0.06, "C3": -0.08, "C4": 0.41, "C5": 1.62, "C6": 0.58, "C7": 0.02, "C8": 0.0, "C9": -0.17, "H1": 0.06, "H2": 0.06, "H3": 0.03, "H4": 0.08, "H5": 0.05, "H6": 0.03, "H7": 0.04, "H8": 0.03, "H9": 0.11, "H10": 0.06, "H11": 0.62, "O1": -1.13, "O2": -1.25, "O3": -1.18}, "mean_basin_volumes_Å3": {"C": 8.2, "H": 5.9, "O": 15.5, "I": 47.1}}, "structure": {"cell": {"a": 7.546, "b": 7.859, "c": 9.294, "alpha": 103.77, "beta": 110.66, "gamma": 102.84}, "sites": [["C", "2i", 0.0216, 0.309, 0.3106], ["C", "2i", 0.0211, 0.4127, 0.7606], ["C", "2i", 0.0809, 0.5137, 0.3422], ["C", "2i", 0.1574, 0.2134, 0.2605], ["C", "2i", 0.1634, 0.9948, 0.8848], ["C", "2i", 0.1837, 0.8037, 0.8339], ["C", "2i", 0.2005, 0.5264, 0.9197], ["C", "2i", 0.214, 0.7293, 0.9757], ["C", "2i", 0.3524, 0.2241, 0.3877], ["H", "2i", 0.0243, 0.7376, 0.2732], ["H", "2i", 0.0164, 0.2812, 0.4196], ["H", "2i", 0.0995, 0.7422, 0.0198], ["H", "2i", 0.194, 0.2637, 0.1706], ["H", "2i", 0.206, 0.6045, 0.4584], ["H", "2i", 0.1959, 0.4692, 0.0153], ["H", "2i", 0.3368, 0.5141, 0.9071], ["H", "2i", 0.3594, 0.8162, 0.0778], ["H", "2i", 0.4201, 0.1324, 0.3358], ["H", "2i", 0.4576, 0.3656, 0.4408], ["H", "2i", 0.4629, 0.8287, 0.8796], ["O", "2i", 0.03, 0.0178, 0.173], ["O", "2i", 0.2968, 0.1437, 0.9666], ["O", "2i", 0.3403, 0.8096, 0.7847], ["I", "2i", 0.3333, 0.1454, 0.5901]], "relaxed_in": "r²SCAN+rVV10", "starting_structure": "a measured one from the Crystallography Open Database"}, "ground_state": {"method": "r²SCAN+rVV10", "program": "our DFT code", "energy_above_hull_meV_per_atom": 197, "magnetic_order": "none"}, "notes_on_the_results": {"notes": ["The remaining notes are on the crystal's structure and ground state.", "Its volume ends 6% smaller than in the measured structure from which it began. The calculation leaves out thermal and zero-point expansion."]}, "run_times": {"this_property": ["Our DFT code, r²SCAN+rVV10 single point with Bader charges (48 atoms, 100 k-points): 37 s on 16 vCPUs (AMD EPYC)."]}}